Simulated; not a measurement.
{"formula": "V5Ge3", "space_group": "I4/mcm", "property": "dilute substitutional solute", "of": {"solute": "B", "on_the_site_of": "Ge"}, "method": {"name": "r²SCAN supercell, relaxed in a fixed cell and corrected for its strain", "program": "dft", "known_error": "In pure non-magnetic metals, plain r²SCAN missed 22 measured heats of solution by 0.13 eV on average and up to 0.5, 32 changes of volume by 0.6 Å³ and up to 3.8, with transition metals' the worst, and 18 bindings with a vacancy by 0.07 eV and up to 0.2, and all three heats at saturation were 0.3 to 0.7 eV too high; no compound was checked; no magnet was checked in this functional."}, "notes": ["One atom of B took the place of one of Ge in an antiferromagnetic supercell of 48 atoms that repeats every 9.6 Å, and the atoms were relaxed in the fixed cell. Each of two unlike sites was calculated.", "An element's sites are numbered in the order in which the structure lists them.", "The remaining notes are on the crystal's structure and ground state.", "r²SCAN can give a metal moments that are too large, or that the real one lacks, and can choose the wrong order."], "caution": "Some of these results are doubtful; see the notes after them.", "values": {"replaces": "Ge", "site": ["Ge", "4a", 0, 0, 0.25], "heat_of_solution_from_its_element_eV": -0.81, "chemical_potential_of_the_replaced_atom_for_that_heat_from_its_element_eV": -0.61, "heat_of_solution_at_saturation_eV": 0.82, "change_of_volume_Å3_per_solute_atom": -10.9}, "structure": {"cell": {"a": 9.584, "c": 4.824}, "sites": [["V", "4b", 0, 0.5, 0.25], ["V", "16k", 0.0763, 0.228, 0], ["Ge", "4a", 0, 0, 0.25], ["Ge", "8h", 0.165, 0.665, 0]], "relaxed_in": "r²SCAN", "starting_structure": "a calculated one from the Materials Project"}, "ground_state": {"method": "r²SCAN", "program": "dft", "energy_above_hull_meV_per_atom": 0, "magnetic_order": "antiferromagnetic"}, "notes_on_the_results": {"notes": ["Its heat of solution on Ge1 is −0.81 eV, counted from α-rhombohedral B (space group R-3m), so dissolving it gives off heat. That is for the growth of the host that favours the solute most, with a chemical potential, counted from the element at 0 K, of −0.61 eV for Ge, in equilibrium with solid V₃Ge from the Materials Project. The heat would be 0.24 eV on Ge2. At saturation the heat on Ge1 is 0.82 eV, with chemical potentials, counted from the elements at 0 K, of −1.36 eV for B and −0.34 eV for Ge, in equilibrium with solid V₅GeB₂ (structure by analogy). That heat depends on how stable solid V₅GeB₂ really is, for which only a predicted structure was used. The higher the heat at saturation, the less dissolves there. The other elements' sites weren't calculated, and may be cheaper.", "With the B on Ge1, relaxing moves the nearest atoms: 2 Ge by 0.12 Å inwards; 8 V by 0.14 Å inwards. The B stays on the site, and as nearest neighbours has 2 Ge at 2.30 Å and 8 V at 2.46 Å. By the cell's stress and the host's bulk modulus, each atom of B would shrink the crystal by 10.9 Å³, or 79% of a mean atom's volume. For the fixed cell's strain, 0.05 eV has been taken off its energy there. For a large misfit, larger cells changed the heats by up to 0.2 eV in our three tests, and may change them by more. The B has next to no moment.", "On Ge2 the B would change the volume by −9.3 Å³, and has 10 V at 2.33 to 2.66 Å.", "No site between the atoms was calculated, and B usually prefers one in a metal. Each cell was relaxed again after the B had been pushed 0.3 Å off its place, so that no symmetry could hold it. That gained no more than 0.02 eV. A lower form may still have been missed. Zero-point motion and the entropy of vibrations are left out.", "The remaining notes are on the crystal's structure and ground state.", "Learned potentials relaxed some other structures of this formula and put them higher, and DFT didn't calculate them, so one may still be lower."]}, "run_times": {"this_property": ["Choice of a supercell: 2 s on 16 vCPUs (AMD EPYC).", "r²SCAN single point (16 atoms, 648 k-points, spin-polarised): 28 s on 16 vCPUs (AMD EPYC).", "r²SCAN single point, 4 runs (spin-polarised): from 29 s (16 atoms, 648 k-points) to 5.7 min (48 atoms, 6×6×6 k-mesh) on 16 vCPUs (AMD EPYC), summing to 8.7 min.", "r²SCAN relaxation in a fixed cell, 6 runs (48 atoms, 3×3×3 k-mesh, spin-polarised): from 51 s (4 steps) to 11 min (9 steps) on 16 vCPUs (AMD EPYC), summing to 20 min.", "Together these used 7.8 vCPU-hours.", "Its runs, timed or not, include those on the perfect crystal, but not any shared ones behind its elements' energies and its competing phases."]}}